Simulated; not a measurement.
{"formula": "V3Ge", "space_group": "P4/mmm", "property": "relaxed structure and formation energy", "method": {"name": "r²SCAN", "program": "dft", "known_error": "On magnetic metals in our tests, it missed measured formation enthalpies by 0.08 eV per atom and volumes by 2% on average. Its competing phases and elements may have used any of our builds. Put on one zero, their energies agreed within 0.13 meV per atom in nine of ten, but about one magnetic run in fifty ended in another state."}, "notes": ["A learned potential took the relaxation's first steps, and DFT finished it. No distortion of lower symmetry was looked for, except any that an order of spins or orbitals brings, so the crystal may be unstable against one.", "The hull is built from a list of measured and predicted phases of these elements, in the same method. Most of those were relaxed by a learned potential and then loosely by DFT, which in a few left the potential's cell as it was.", "In our tests the cohesive energies of 22 transition metals missed by 0.4 eV per atom on average, and a compound carries its elements' errors in proportion.", "The states at the Fermi level are averaged over about 0.1 eV.", "A label such as V1 counts that element's sites, in the structure's order.", "The formation energy is relative to bcc V and diamond Ge.", "r²SCAN can give a metal moments that are too large, or that the real one lacks, and can choose the wrong order."], "structure": {"cell": {"a": 4.032, "c": 3.304}, "sites": [["V", "1a", 0, 0, 0], ["V", "2e", 0, 0.5, 0.5], ["Ge", "1c", 0.5, 0.5, 0]], "relaxed_in": "r²SCAN", "before_relaxation": {"source": "a calculated one from the Alexandria database", "space_group": "P4/mmm", "cell": {"a": 4.023, "c": 3.339}, "sites": [["V", "1a", 0, 0, 0], ["V", "2e", 0, 0.5, 0.5], ["Ge", "1c", 0.5, 0.5, 0]]}}, "values": {"formation_energy_eV_per_atom": -0.304, "energy_above_hull_meV_per_atom": 80, "cohesive_energy_eV_per_atom": 4.78, "band_gap_eV": 0.0, "states_at_fermi_level_per_eV_per_atom": 0.9, "unenhanced_sommerfeld_coefficient_mJ_per_K2_per_mol_of_atoms": 2.12, "density_g_per_cm3": 6.97, "volume_Å3_per_atom": 13.43, "magnetic_order": "antiferromagnetic", "kind_of_order_is_decided_in_this_method": true, "net_moment_μB_per_formula_unit": 0.0, "dimensions_of_bonding": 3, "is_polar": false, "nearest_neighbours_Å": {"V–Ge": 2.61, "V–V": 2.61}, "neighbours": {"V1": "10 V (8 at 2.61 and 2 at 3.30 Å) and 4 Ge at 2.85 Å", "V2": "10 V (4 at 2.61, 4 at 2.85 and 2 at 3.30 Å) and 4 Ge at 2.61 Å", "Ge": "12 V (8 at 2.61 and 4 at 2.85 Å) [cuboctahedron]"}, "shortest_distances_of_other_pairs_Å": {"Ge–Ge": 3.3}, "lowest_mixture_of_other_formulas": [{"formula": "V7Ge", "space_group": "Pm-3", "share_of_atoms": 0.5, "formation_energy_eV_per_atom": -0.205, "structure_is_by_analogy": true}, {"formula": "V5Ge3", "space_group": "I4/mcm", "share_of_atoms": 0.5, "formation_energy_eV_per_atom": -0.422, "structure_is_from": "the Materials Project"}], "energy_above_that_mixture_meV_per_atom": 9}, "measured": ["Measured on V3Ge (Pm-3n): Sommerfeld coefficient 8.08 mJ/(K² mol of atoms) (by relaxation calorimetry, on a polycrystal).", "Measured on V3Ge (Pm-3n): Sommerfeld coefficient 7.5 mJ/(K²·mol of atoms).", "Measured on V3Ge (A15, Pm-3n): band gap 0 eV (a metal, no gap).", "Measured on V3Ge (Pm-3n): band gap 0 eV (a metal, no gap).", "Measured on V3Ge (cubic, Pm-3n): formation enthalpy -141.2 kJ/mol (298 K).", "Measured on V3Ge (Pm-3n): volume 13.69 Å³/atom (diffraction).", "Measured on V3Ge (Pm-3n): volume 13.65 Å³/atom (diffraction)."], "notes_on_the_results": {"notes": ["The crystal lies 80 meV per atom above another structure of this formula, a measured one (COD 1538974) in space group Pm-3n. That structure has a formation energy of −0.384 eV per atom and 13.3 Å³ per atom, and is listed with 8 atoms in its primitive cell. On its own mesh of k-points, that structure's gap is zero in r²SCAN."]}, "run_times": {"relaxation_and_ground_state": ["The learned potential PET-OMat, first guess at the structure, which DFT may not use (4 atoms): 7 s on 4 vCPUs (Intel Xeon).", "r²SCAN single point (4 atoms, 160 k-points, spin-polarised): 15 s on 4 vCPUs (Intel Xeon).", "r²SCAN relaxation (4 atoms, 686 k-points, spin-polarised, 5 steps): 18 s on 4 vCPUs (Intel Xeon).", "r²SCAN relaxation, 4 runs (spin-polarised): from 13 s (8 atoms, 384 k-points, 6 steps) to 36 s (8 atoms, 1,960 k-points, 5 steps) on 16 vCPUs (AMD EPYC), summing to 87 s.", "r²SCAN single point, 10 runs (light settings): from 5 s (4 atoms, 784 k-points) to 26 s (8 atoms, 432 k-points, spin-polarised) on 4 vCPUs, summing to 2.1 min.", "r²SCAN single point, 2 runs (8 atoms, spin-polarised): 10 s (432 k-points, light settings) and 18 s (1,960 k-points) on 16 vCPUs (AMD EPYC).", "r²SCAN single point with band energies (8 atoms, 1,960 k-points, bands at 193 k-points, spin-polarised): 20 s on 16 vCPUs (AMD EPYC).", "Together these used 47 vCPU-minutes."]}}